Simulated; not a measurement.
{"step": "C2H6* → C2H5* + H*", "face": "Ru(0001)", "about": "Part of a network of reactions for the thermal atomic layer deposition of Ru on itself. The slab was cut from the crystal at rev-vdW-DF2's lattice (a = 2.711, c = 4.276 Å), and is 6.4 Å thick, with its lowest 50% of atoms held. In rev-vdW-DF2's tests of this slab with Cl, CO and an adatom, a finer k-mesh than the energies' moved an energy of adsorption by up to 0.01 eV (0.5%), a wider cell (where the site was the same) by 0.01 eV (0.6%), and more held layers by 0.07 eV (3.3%), where the percentages are of those energies' mean size.", "method": "Plane-wave PAW DFT in our DFT code. rev-vdW-DF2 made the structures and vibrations, from starts that learned potentials proposed, and r²SCAN+rVV10, optB88-vdW and RPBE are single points on those structures. optB88-vdW is close kin to rev-vdW-DF2, so their agreement shows little, and RPBE has no dispersion, so it binds large fragments too weakly. A star marks what is adsorbed. Each fragment is alone in its cell on a clean face, where a film that grows is crowded and rough. Energies are electronic, with no zero-point energy unless they say so. The slab is Ru64, with its lowest 32 atoms held, in a cell of 1.02 nm² by 25 Å, with a dipole correction. Its k-mesh is 2×2 shifted for structures and 3×3 shifted for energies, which are extrapolated from a Gaussian smearing of 0.2 eV. Each energy had a search for lower electronic states. rev-vdW-DF2's also tested for a magnet, and the other methods have spin only where it found one. Wavenumbers are with the slab held still, so by the reduced mass the stretch of a bond to one of its atoms is too low, by up to about half where that atom is much the lighter. Reactants and products are each at their lowest found, and apart, from runs that aren't among those timed here. Free molecules and solids were relaxed in rev-vdW-DF2 too, in cells and meshes of their own, and each method has one cutoff for them and the slab. Atoms count as bonded within 1.22 times the sum of their covalent radii plus 0.1 Å, and hollows of different stacking aren't told apart.", "search": "The learned potential PET-MAD began 18 scans and 40 guesses with the bonds half made, and refined the lowest, which it also tried at 24 other places. Another learned potential climbed from 32 copies of the lowest tops. DFT tried 1 of the lowest paths, and a lower one may exist. Moves between sites and conformers are taken to be faster than the step. One calculator jumped between all these structures, which is the likely cause of any warning on its trajectory's energy.", "known_errors": ["Against 15 barriers of small molecules on Ru, Rh, Ir and NiAl, derived from measurements (three are those of functionals that match molecular beams, one of them RPBE), the mean absolute error was 0.41 eV (46% of the mean size) in rev-vdW-DF2, 0.50 (55%) in r²SCAN+rVV10, 0.35 (39%) in optB88-vdW and 0.16 (18%) in RPBE. On average rev-vdW-DF2 put the 7 from the gas 0.56 eV (77%) too low, the 5 splittings on the surface 0.29 eV (31%) too low and the 3 recombinations 0.28 eV (22%) too high. In rev-vdW-DF2, 29 differences between them of over 0.2 eV (0.87 on average) were 58% off, and 86% had the right sign. So rev-vdW-DF2 missed our pass mark (0.2 eV and 25%, with differences under 50% off and 85% right in sign). RPBE met it. Trends between faces are barely tested. No measured case had a halogen, a precursor or a large ligand, or was on Mo or a silicide.", "A random 162 steps were searched again on PET-MAD alone, about three times as hard and from another seed. In rev-vdW-DF2 its top was over 0.1 eV lower (about 14% of a typical barrier) in 24, and that much higher in 11. Only 10 of the lower ones were converged saddles that lead to the products, and those were at most 0.5 eV lower.", "As a test of the program alone, VASP made r²SCAN+rVV10 single points on the same structures for 1099 steps of smaller fragments without spin. Its barriers differed from our DFT code's by a mean 0.004 eV (0.6% of their mean size), and by at most 0.03."], "outcome": "The top is a saddle that was converged on DFT's forces, with a negative curvature along its mode. DFT relaxations from its two sides gave the structures before and after it. Those could stop at 0.05 eV/Å, so either may be a shelf and no true minimum.", "top_above_the_reactants_eV": {"rev-vdW-DF2": 0.6, "r²SCAN+rVV10": 0.58, "optB88-vdW": 0.7, "RPBE": 0.86, "range": "0.28 eV, 41% of their mean size (0.12 eV without RPBE)"}, "top_above_the_free_molecule_eV": {"rev-vdW-DF2": 0.33, "r²SCAN+rVV10": 0.21, "optB88-vdW": 0.38, "RPBE": 1.12, "range": "0.91 eV, 178% of their mean size (0.17 eV without RPBE)", "signs": "agree"}, "reaction_energy_eV": {"rev-vdW-DF2": -0.32, "r²SCAN+rVV10": -0.44, "optB88-vdW": -0.13, "RPBE": 0.08, "range": "0.52 eV, 214% of their mean size (0.31 eV without RPBE)", "signs": "differ, but only by RPBE's"}, "rates": {"about": "By transition-state theory, at kT/h over the highest in free energy of the top and the two sides, with no tunnelling, diffusion or count of equivalent paths. Where two fragments meet, a constant is per site, and is to be multiplied by both coverages. The adsorbate's atoms vibrate harmonically on a rigid slab, with imaginary modes and those under 50 cm⁻¹ raised to that, which understates the entropy of what is loosely bound.", "°C": [200, 300, 400], "forward": {"rev-vdW-DF2_zero_point_change_to_the_top_eV": -0.15, "rev-vdW-DF2_prefactor_over_the_top_at_300_°C_per_s": "1.1e+12", "log10_rate_constant_per_s": {"rev-vdW-DF2": [7.2, 8.1, 8.7], "r²SCAN+rVV10": [7.4, 8.2, 8.8], "optB88-vdW": [6.1, 7.2, 8.0], "RPBE": [4.4, 5.8, 6.8], "range": [3.0, 2.4, 2.0], "range_without_RPBE": [1.3, 1.0, 0.8]}}, "backward": {"rev-vdW-DF2_zero_point_change_to_the_top_eV": 0.01, "rev-vdW-DF2_prefactor_over_the_top_at_300_°C_per_s": "9.4e+13", "log10_rate_constant_per_s": {"rev-vdW-DF2": [4.0, 5.8, 7.1], "r²SCAN+rVV10": [2.9, 4.9, 6.3], "optB88-vdW": [5.0, 6.6, 7.8], "RPBE": [5.5, 7.1, 8.2], "range": [2.6, 2.2, 1.9], "range_without_RPBE": [2.1, 1.7, 1.5]}}, "from_the_gas": {"about": "Of an ideal gas that is trapped at every collision, and then either leaves or takes this step, on 15 sites a nm².", "collisions_per_site_and_s_at_10_Pa": [15000.0, 13000.0, 12000.0], "log10_chance_per_collision": {"rev-vdW-DF2": [-4.4, -3.9, -3.5], "r²SCAN+rVV10": [-3.1, -2.8, -2.6], "optB88-vdW": [-5.0, -4.4, -3.9], "RPBE": [-12.8, -10.8, -9.4], "range": [9.7, 8.0, 6.8], "range_without_RPBE": [1.9, 1.6, 1.3]}}}, "in_rev-vdW-DF2": {"apart": {"C2H6*": "no bond to the slab", "C2H5*": "C to 3 Ru; H to 1 Ru (×2)", "H*": "H to 3 Ru"}, "along_the_path": {"before": {"eV_against_the_top_on_the_structures_mesh": -0.62, "parting_C5–H8_Å": 1.12, "bonded": "no bond to the slab"}, "top": {"eV_against_the_top_on_the_structures_mesh": 0.0, "parting_C5–H8_Å": 1.58, "bonded": "C to 1 Ru; H to 1 Ru"}, "after": {"eV_against_the_top_on_the_structures_mesh": -0.79, "parting_C5–H8_Å": 2.84, "bonded": "C to 2 Ru; H to 1 Ru; H to 3 Ru"}}, "at_the_top": {"bonds_to_the_slab_Å": {"C5–Ru(s)": [2.3], "H8–Ru(s)": [1.69]}, "own_bonds_Å": {"C1–H2": 1.1, "C1–H3": 1.1, "C1–H4": 1.11, "C1–C5": 1.52, "C5–H6": 1.1, "C5–H7": 1.1}, "bader_charge_e": -0.14, "bader_charges_e": {"C1": 0.03, "H2": -0.0, "H3": 0.01, "H4": -0.02, "C5": -0.16, "H6": 0.02, "H7": 0.03, "H8": -0.05}, "work_function_eV": {"clean": 5.3, "with_it": 4.81}, "d_band_centre_of_the_bonded_atoms_when_clean_eV": -1.46, "largest_move_of_a_slab_atom_Å": 0.08, "wavenumbers_cm-1": "918i 49 67 94 143 245 338 426 661 869 941 1011 1122 1190 1347 1392 1399 1420 1705 2847 2923 2927 2961 2985", "structure_Å": "C1 0.00 0.00 2.98; H2 0.11 -1.09 2.88; H3 0.05 0.24 4.06; H4 0.89 0.46 2.51; C5 -1.29 0.51 2.38; H6 -2.18 0.14 2.92; H7 -1.35 1.61 2.38; H8 -1.68 -0.61 1.33; Ru(s) -1.37 0.49 0.08"}}, "notes": ["In RPBE the reactant lies above the free molecule at this structure, so that method's rates here mean little.", "No barrier was sought between the gas and its adsorbed state."], "run_times": ["a search for a fragment's poses with the learned potential PET-MAD (72 atoms): 127 s on 16 vCPUs (AMD EPYC).", "a search for a step's saddles with the learned potential PET-MAD (72 atoms): 440 s on 16 vCPUs (AMD EPYC).", "rev-vdW-DF2 search for a saddle and its ends in our DFT code, with the learned potential PET-MAD choosing the steps (72 atoms): 342 s on 16 vCPUs (AMD EPYC).", "rev-vdW-DF2 relaxation of a slab in our DFT code (64 atoms): 29 s on 16 vCPUs (AMD EPYC).", "rev-vdW-DF2 single point on a slab in our DFT code, with a search for lower electronic states, 3 runs (64 to 72 atoms): 18 to 319 s each on 16 vCPUs (AMD EPYC).", "r²SCAN+rVV10 single point on a slab in our DFT code, with a search for lower electronic states, 2 runs (64 to 72 atoms): 115 to 147 s each on 16 vCPUs (AMD EPYC).", "optB88-vdW single point on a slab in our DFT code, with a search for lower electronic states, 2 runs (64 to 72 atoms): 35 to 44 s each on 16 vCPUs (AMD EPYC).", "RPBE single point on a slab in our DFT code, with a search for lower electronic states, 2 runs (64 to 72 atoms): 31 to 37 s each on 16 vCPUs (AMD EPYC).", "searches for saddles and their ends with a learned potential, and not DFT (72 atoms): 13 s on one shared H100.", "rev-vdW-DF2 force constants of an adsorbate by finite differences in our DFT code, 2 runs (72 atoms): 247 to 295 s each on 16 vCPUs (AMD EPYC)."]}